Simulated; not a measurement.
{"formula": "Li7TaO6", "space_group": "R3", "property": "point defect", "of": {"defect": "Ti on Ta's site"}, "method": {"name": "HSE06 supercell at one k-point, with the atoms held where r²SCAN left them after a search in PBEsol, and corrected for its size", "program": "VASP 6.6.1, with our DFT code for the band gap and the permittivities, and pydefect 0.10.1 for the correction", "known_error": "Only two deep acceptors' levels were checked, which were 0.06 and 0.13 eV deeper than measured; it binds localised holes less deeply than our study in r²SCAN, by up to 2 eV in the widest gaps."}, "notes": ["Charges from +1 to −2 were calculated, in a supercell of 84 atoms whose images lie 9.7 Å apart. There, at one mean-value k-point, away from Γ, VASP relaxed ten defect structures with PBEsol, and then, with r²SCAN, the best at each charge that the defect held. A relaxation stops, often at its first step in the second functional, once it is predicted to gain under 4 meV more in the first or 8 meV in the second, and that gain is counted. One that runs out of steps may have up to 50 meV left. The size correction (after Kumagai and Oba) uses a static permittivity of 11.4 to 14.2 by axis.", "Where Ti has a partly filled d or f shell, its levels are less sure, since its structures and spins are r²SCAN's, and a hybrid too can misplace such a shell.", "Each charge's spin was chosen in PBEsol, at a k-point that splits degenerate levels, so a higher one may be the true one. Only the nearest neighbours are listed, so longer bonds may be left out.", "The remaining notes are on the crystal's structure and ground state.", "In a wide-gap oxide of Ti, V, Nb, Ta, Mo or W, the gap in r²SCAN is typically 0 to 15% below the measured edge of absorption, by our tests."], "caution": "Some of these results are doubtful; see the notes after them.", "values": {"host_band_gap_eV": 6.1, "stable_charges": null, "transition_levels": [{"charges": "+1/0", "above_valence_band_eV": null, "below_conduction_band_eV": null}, {"charges": "0/-1", "above_valence_band_eV": 1.21, "below_conduction_band_eV": 4.89}, {"charges": "-1/-2", "above_valence_band_eV": 5.55, "below_conduction_band_eV": 0.55}]}, "structure": {"cell": {"a": 5.516, "c": 14.574}, "sites": [["Li", "3a", 0, 0, 0], ["Li", "9b", 0.0059, 0.3893, 0.4619], ["Li", "9b", 0.0163, 0.7291, 0.564], ["Ta", "3a", 0, 0, 0.3475], ["O", "9b", 0.0487, 0.6766, 0.0949], ["O", "9b", 0.0555, 0.3539, 0.932]], "relaxed_in": "r²SCAN", "starting_structure": "a calculated one from the Materials Project"}, "ground_state": {"method": "r²SCAN", "program": "our DFT code", "energy_above_hull_meV_per_atom": 35, "magnetic_order": "none"}, "notes_on_the_results": {"notes": ["VASP then ran HSE06 on four of the defect's structures and on the perfect cell, with the atoms held. Those are the states that were stable in r²SCAN or might become so, and the hybrid hasn't tested any other charge. The valence-band top is the perfect cell's highest level, moved by r²SCAN's step from its k-point to the true top, and the gap of 6.1 eV is HSE06's by our DFT code. These values leave out spin–orbit coupling, which narrows the ground state's gap by 0.05 eV.", "The study in r²SCAN has these doubts. At a charge of +1 the second hole comes out 1.69 eV less deep than the first, but from plain r²SCAN, which tends to spread such carriers. So that charge may well lie lower, and its energy and levels aren't settled. By this method a hole also traps itself in the perfect crystal, by 0.92 eV, so no more than the rest of its depth binds it to the defect. The hybrid ran only on its structures, so a level beside a charge of +1 isn't settled here either.", "As the Fermi level rises through the gap, the defect's charge seems to go from +1 to 0, then −1, then −2. (+1/0) isn't settled, and came out 0.39 eV above the valence-band top and 5.71 eV below the conduction-band bottom. (0/−1) lies 1.21 eV above the valence-band top and 4.89 eV below the conduction-band bottom. (−1/−2) lies 5.55 eV above the valence-band top and 0.55 eV below the conduction-band bottom.", "Counting from the valence-band top, the study from r²SCAN's energies, in the same gap, has (+1/0) unsettled at 0.12 eV; (0/−1) at 1.82 eV; (−1/−2) at 5.87 eV. That study's energy at a charge of 0 isn't plain r²SCAN's, whose self-interaction tends to spread a carrier. The trapped hole's energy is taken from its orbital, as calculated in the same structure without that carrier. Not all of that study's levels are settled.", "At a charge of −1, it has 6 O at 1.96 to 2.04 Å, where Ta had 6 O at 1.98 to 2.03 Å. At a charge of −2, with one unpaired electron and 95% of the atoms' spin on one Ti, it has 6 O at 2.01 to 2.14 Å, where Ta had 6 O at 1.98 to 2.03 Å. At a charge of 0, with one unpaired electron and 87% of the atoms' spin on two O, it has 6 O at 1.85 to 2.19 Å, where Ta had 6 O at 1.98 to 2.03 Å, and lies 0.3 Å off the site. At a charge of +1, with two unpaired electrons and 76% of the atoms' spin on three O, it has 6 O at 1.86 to 2.13 Å, where Ta had 6 O at 1.98 to 2.03 Å.", "At a charge of +1, HSE06 leaves a force of 1.3 eV/Å, net of any in the perfect cell, on an atom, so that state might gain up to some tenths of an eV by relaxing. With self-interaction taken out, the study in r²SCAN traps a hole 1.82 eV from the valence-band top, at a charge of 0. Methods can differ by half an eV or more on such a carrier, even on one structure.", "In the study in r²SCAN, the last electron at a charge of −2 is bound hardly more deeply, if at all, than one that traps itself in the perfect crystal, which gains 0.88 eV with its self-interaction avoided. So it may belong or pass to the host, and that charge may not be stable. In such a compound of Ta, HSE06's gap may be too wide as well as too narrow, and the levels' depths err with it."]}, "run_times": {"this_property": ["Our DFT code, HSE06 single point with band energies (14 atoms, 50 k-points, bands at 4 k-points): 29 s on 16 vCPUs (AMD EPYC).", "Our DFT code, r²SCAN single point with band energies (14 atoms, 196 k-points, bands at 4 k-points): 10 s on 4 vCPUs (AMD EPYC).", "Our DFT code, r²SCAN DFPT Γ-point phonons, permittivity and Born charges with their ground state (14 atoms, 4×4×4 k-mesh, further k-points of its own for the field's response): 13 s on 16 vCPUs (AMD EPYC).", "pydefect, finite-size charge corrections, 21 runs: 2 to 3 s each on 4 vCPUs, summing to 49 s.", "Its runs, timed or not, include those on the perfect crystal, and the semilocal search for the defect's structures."]}}